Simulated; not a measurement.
{"formula": "BSe", "space_group": "P-3m1", "property": "band gap under pressure", "method": {"name": "r²SCAN+rVV10, from cells of slightly less and more volume with the shape and atoms relaxed, at 0 K", "program": "dft", "known_error": "In our tests of r²SCAN on nine mostly stiff crystals without moments, the gap's dE/d ln V was on average 1.0 eV from the measured one and its dE/dP 7 meV per GPa, though a soft crystal's error per GPa can be many times that."}, "notes": ["Its molecules, chains or layers are only weakly bound to one another, so the modulus, and any slope per GPa, is rough.", "The remaining notes are on the crystal's structure and ground state.", "The gap in r²SCAN+rVV10 is typically 20 to 30% too narrow, by our tests."], "caution": "Some of these results are doubtful; see the notes after them.", "values": {"gap_slope_with_pressure_meV_per_GPa": -197, "gap_slope_with_log_volume_eV": 5.44, "least_direct_gap_slope_with_log_volume_eV": null, "hydrostatic_bulk_modulus_GPa": 27.6}, "structure": {"cell": {"a": 3.256, "c": 7.17}, "sites": [["B", "2c", 0, 0, 0.1172], ["Se", "2d", "1/3", "2/3", 0.2454]], "relaxed_in": "r²SCAN+rVV10", "starting_structure": "a calculated one from the Alexandria database"}, "ground_state": {"method": "r²SCAN+rVV10", "program": "dft", "energy_above_hull_meV_per_atom": 15, "band_gap_eV": 2.12, "magnetic_order": "none"}, "notes_on_the_results": {"notes": ["With 2% less and more volume (steps of 0.02 in ln V), and the shape and atoms relaxed, the pressure changes by +0.63 and −0.48 GPa, which is a bulk modulus of 27.6 GPa. Each 1% of volume changes a by 0.07% and c by 0.87%.", "The r²SCAN+rVV10 gap changes by −114 meV when squeezed and by +104 meV when stretched, so dE/d ln V is 5.44 eV and dE/dP is −197.1 meV per GPa.", "The least direct gap changes by −66 meV when squeezed and by +57 meV when stretched. Those make no single slope. The squeezed side alone gives a dE/d ln V of 3.29 eV and the stretched side 2.87, and neither counts as a result.", "The remaining notes are on the crystal's structure and ground state.", "The crystal's relaxation began in space group C2/m with 4 atoms in the primitive cell, and ended within 0.03 Å of the higher symmetry of space group P-3m1.", "The crystal lies 15 meV per atom above another structure of this formula, one from our own calculations in space group C2/m."]}, "run_times": {"this_property": ["r²SCAN+rVV10 relaxation in a fixed cell, 7 runs (4 atoms, 576 k-points): from 5 s (1 step) to 9 s (4 steps) on 16 vCPUs (AMD EPYC), summing to 50 s.", "r²SCAN+rVV10 single point with band energies, 3 runs (4 atoms, 128 k-points): from 7 s (bands at 105 k-points) to 8 s (bands at 100 k-points) on 4 vCPUs (AMD EPYC), summing to 23 s.", "Together these used 15 vCPU-minutes."]}}